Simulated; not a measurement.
{"material": "amorphous Sn₃₄Ga₃₃In₃₃ oxide", "nominal_atomic_percent": {"Ga": 12.36, "In": 12.36, "O": 62.55, "Sn": 12.73}, "how_its_cells_were_made": "The learned potential PET-MAD-S 1.6 cooled 6 melts of about 100 atoms (starting temperature 3600 to 4100 K) at 80 to 91 K/ps, with its pressure corrected to DFT's, to 45% of their starting temperature, and then to 300 K in a few ps. VASP, in r²SCAN+rVV10 without spin, then relaxed each glass's atoms and volume at 0 K. Springs kept the hot anions from pairing. So fast a quench leaves more disorder than a real glass has, and the composition may really crystallise or unmix.", "cell": "Number 2 of 6. One cell's values scatter about the glass's.", "atoms_in_the_cell": {"Ga": 13, "In": 13, "O": 65, "Sn": 13}, "structure": {"method": "A learned potential's quench, last relaxed in r²SCAN+rVV10 by our DFT code.", "cubic_cell_side_angstrom": 10.967, "positions_angstrom": {"Ga": [[9.49, 9.26, 0.33], [1.4, 10.12, 10.67], [10.85, 6.87, 2.44], [2.31, 7.26, 7.62], [4.6, 3.06, 5.9], [6.85, 9.11, 9.57], [0.44, 6.54, 10.5], [9.37, 5.89, 6.74], [2.89, 6.2, 2.32], [2.0, 3.37, 4.05], [1.36, 4.36, 6.89], [10.48, 3.92, 1.21], [5.53, 0.34, 4.67]], "In": [[4.22, 0.54, 10.03], [9.47, 4.17, 9.13], [4.01, 4.11, 9.16], [6.07, 7.71, 2.11], [3.33, 10.26, 2.15], [8.22, 1.73, 3.4], [6.25, 4.87, 3.32], [3.84, 2.87, 1.53], [8.85, 9.21, 3.49], [9.32, 0.73, 9.32], [6.35, 5.66, 7.98], [10.14, 8.58, 8.26], [6.52, 1.86, 7.91]], "O": [[6.85, 0.22, 3.44], [4.53, 6.12, 9.0], [7.79, 3.69, 3.93], [5.31, 3.72, 7.51], [2.85, 2.58, 5.54], [6.86, 5.02, 10.02], [0.25, 8.71, 10.2], [2.78, 4.28, 2.67], [7.3, 6.09, 1.95], [7.96, 2.45, 9.47], [2.75, 5.62, 6.71], [8.19, 0.7, 7.5], [5.56, 9.7, 5.55], [8.16, 4.75, 7.56], [9.47, 2.07, 5.24], [4.73, 4.48, 4.79], [2.1, 0.75, 9.93], [10.21, 0.06, 0.22], [9.96, 2.71, 2.64], [3.27, 8.09, 6.07], [5.88, 1.76, 5.78], [5.3, 2.5, 9.95], [10.56, 10.59, 7.92], [10.73, 8.17, 3.71], [2.92, 3.55, 10.81], [9.61, 7.51, 1.15], [6.13, 10.55, 10.45], [3.18, 9.4, 0.03], [4.41, 0.91, 1.15], [1.47, 1.68, 3.43], [7.28, 7.98, 4.02], [5.22, 9.51, 2.13], [4.11, 6.74, 1.0], [8.79, 4.24, 0.42], [3.36, 8.6, 8.55], [9.38, 5.8, 4.97], [2.24, 6.74, 4.03], [9.6, 6.51, 9.69], [0.28, 4.61, 10.55], [4.0, 0.8, 3.79], [1.33, 6.77, 1.27], [10.59, 2.38, 8.95], [2.87, 10.83, 6.67], [0.66, 2.43, 0.84], [5.69, 3.73, 1.63], [1.94, 6.66, 9.41], [6.19, 8.76, 7.89], [4.79, 6.53, 3.36], [10.82, 5.11, 7.62], [0.7, 4.04, 5.15], [7.52, 1.64, 1.24], [2.21, 3.4, 8.23], [0.69, 7.85, 6.84], [8.61, 7.54, 7.18], [5.87, 6.69, 6.18], [2.52, 9.66, 3.96], [6.65, 7.7, 10.74], [8.62, 9.77, 5.53], [10.61, 5.09, 2.66], [1.35, 10.48, 1.55], [0.48, 10.54, 5.28], [7.99, 9.5, 1.51], [9.65, 0.12, 3.14], [5.02, 0.37, 8.15], [8.65, 9.46, 9.61]], "Sn": [[6.48, 10.9, 1.42], [0.07, 0.95, 2.05], [2.3, 0.53, 4.95], [4.02, 6.38, 5.22], [1.31, 8.49, 4.98], [8.09, 6.27, 0.14], [7.12, 8.38, 5.99], [6.93, 3.21, 0.07], [3.64, 7.51, 10.24], [9.74, 0.33, 6.2], [9.78, 4.02, 4.31], [1.32, 2.69, 9.92], [4.37, 9.68, 7.18]]}}, "density": {"method": "The volume that VASP's r²SCAN+rVV10 gave after the learned potential's quench.", "known_error": "It was 4% from the measured density (root mean square) in 45 oxide glasses and dense films.", "g_per_cm3": 6.27}, "thermal_conductivity": {"method": "Calculated by the harmonic theory of Allen and Feldman, in r²SCAN+rVV10 without spin, by our plane-wave PAW DFT code. That relaxed the cell's atoms again at its volume, to 0.003 eV/Å, and found its force constants by perturbation theory, at 500 eV and Γ. They were interpolated to 4×4×4 wavevectors, with the long-ranged forces of the Born charges. A mode's diffusivity sums its couplings to the others by the heat flux, and we gave that sum's delta function a Gaussian's standard deviation of 1 meV, which is four spacings of the lower half of the modes. The modes have Bose–Einstein statistics, and the structure is frozen at every temperature. Anharmonicity, the long free paths of sound waves, any electrons' heat and a film's interfaces are left out.", "known_error": "It usually reads low, and it failed its check on films. For about 55 bulk oxide glasses at room temperature, it gave a median 0.8 of the measured value, and 0.65 to 1.1 for eight in ten. About a quarter of those were measured as diffusivities, which we multiplied by our own heat capacities. For 19 oxide and nitride films the median was 0.8 too, but that range was 0.5 to 1.6, and it predicted the changes between one laboratory's films no better than assuming none. In–Zn and In–Ga–Zn oxides read 0.45 to 0.75, and no oxide of Hf or Zr could be checked. Other temperatures are nearly unchecked, and the cold values can be much lower still, as Si₃N₄'s was at 100 K.", "at_300_k_w_per_m_k": 0.787, "along_x_y_and_z_at_300_k_w_per_m_k": [0.801, 0.746, 0.814], "by_temperature_w_per_m_k": {"100 K": 0.437, "150 K": 0.578, "200 K": 0.674, "250 K": 0.74, "300 K": 0.787, "400 K": 0.844, "500 K": 0.875, "600 K": 0.894}}, "dielectric_response": {"method": "Perturbation theory in r²SCAN+rVV10 by our DFT code, on a shifted 2×2×2 mesh, with the ions' part from the harmonic modes at Γ. One soft mode can dominate that part in a cell.", "known_error": "These weren't themselves checked against measurements. In 356 oxide cells both constants were a median 2% above those of a method in VASP, whose static constant erred by about 25% against measured oxides. That one was 1.6 to 1.8 times too high for five of nine films with much La or Zr, and only 0.4 to 0.6 of the four highest measured constants, those of Nb₂O₅, SrTa₂O₆, LaLuO₃ and a bismuth borate.", "electronic_dielectric_constant": 4.11, "static_dielectric_constant": 13.7, "mean_born_charges_e": {"Ga": 2.99, "In": 3.3, "O": -2.07, "Sn": 4.07}}, "run_times": ["r²SCAN+rVV10 relaxation, perturbation theory with a field and Allen–Feldman sums in our DFT code (104 atoms): 782 s on 16 vCPUs (AMD EPYC)."]}